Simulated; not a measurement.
{"formula": "SrCoF6", "space_group": "R-3", "property": "lattice thermal conductivity", "of": {"temperature_K": 300}, "method": {"name": "harmonic phonons by finite displacements in r²SCAN+U", "program": "Our DFT code for the forces and phonopy 4.13 for the interpolation, with our own scripts for the force constants and sums", "known_error": "In our tests of r²SCAN, 11 of 136 crystals with a measured structure had an imaginary mode, and in 7 crystals whose lowest mode was at 20i to 73i cm⁻¹, VASP's lay within 9 cm⁻¹ of it."}, "notes": ["Wavevectors q are in the reciprocal axes of the conventional cell.", "The remaining notes are on the crystal's structure and ground state.", "In our tests on five chlorides and bromides, the gap in r²SCAN with a U was up to 1.5 eV too narrow. We have tested no fluoride, whose gap may be several eV too narrow.", "r²SCAN+U can choose the wrong magnetic order, or give one to a crystal that really has none."], "caution": "Some of these results are doubtful; see the notes after them.", "values": {"conductivity_W_per_m_K": null}, "structure": {"cell": {"a": 5.166, "c": 14.229}, "sites": [["Sr", "3a", 0, 0, 0], ["Co", "3b", 0, 0, 0.5], ["F", "18f", -0.0524, 0.2522, 0.5722]], "relaxed_in": "r²SCAN+U (U = 2.3 eV on Co)", "starting_structure": "a guess, made by putting other elements into a structure that a learned potential had relaxed, and scaling its cell"}, "ground_state": {"method": "r²SCAN+U", "program": "our DFT code", "energy_above_hull_meV_per_atom": 38, "magnetic_order": "ferromagnetic", "kind_of_order_is_decided_in_this_method": false}, "notes_on_the_results": {"notes": ["No conductivity was calculated, since the Boltzmann equation needs every phonon to be real.", "There are imaginary modes at 3 of the 4 wavevectors that were calculated. The lowest calculated mode is 38i cm⁻¹ at q = (1/2, 0, 1/2). It has 68% of its kinetic energy on F and 32% on Sr. F moves furthest. So the crystal would distort at 0 K, unless zero-point motion prevents it. Heat can make such a structure stable, which harmonic phonons can't show.", "The remaining notes are on the crystal's structure and ground state.", "The crystal's relaxation moved far from the starting structure.", "The crystal lies 38 meV per atom above another structure of this formula, one built by analogy with a form of SrNiF₆, in space group R-3m.", "The magnetic order is undecided, since the lowest states are too close to rank with confidence.", "The gap depends on the order: in r²SCAN+U and on the same k-points, another state, with opposed spins and no net moment, has a gap that is 0.15 eV wider."]}, "run_times": {"this_property": ["Our DFT code, r²SCAN+U single point (8 atoms, 6×6×6 k-mesh, spin-polarised): 14 s on 4 vCPUs (Intel Xeon).", "Our DFT code, r²SCAN+U single point, 42 runs (spin-polarised): from 10 s (8 atoms, 6×6×6 k-mesh) to 43 s (16 atoms, 108 k-points) on 16 vCPUs, summing to 18 min.", "Our DFT code, PBEsol+U single point, 5 runs (8 atoms, spin-polarised): from 4 s (4×4×4 k-mesh, light settings) to 7 s (7×7×7 k-mesh) on 4 vCPUs (Intel Xeon), summing to 27 s.", "Our DFT code, PBEsol+U search for the lowest filling of the orbitals, 2 runs (8 atoms, 25 k-points, spin-polarised, light settings): 3 to 11 s each on 4 vCPUs (Intel Xeon).", "Our DFT code, PBEsol+U relaxation (8 atoms, 98 k-points, spin-polarised, 6 steps): 9 s on 4 vCPUs (Intel Xeon).", "Our DFT code, PBEsol+U single point with band energies, 2 runs (8 atoms, 7×7×7 k-mesh, spin-polarised): 10 s (bands at 26 k-points) and 16 s (bands at 92 k-points) on 4 vCPUs.", "Our DFT code, PBEsol+U DFPT permittivity and Born charges with their ground state (8 atoms, 5×5×5 k-mesh, further k-points of its own for the field's response, spin-polarised): 20 s on 16 vCPUs (Intel Xeon).", "phonopy, phonon spectrum and thermal properties from given force constants (8 atoms): 4 s on 4 vCPUs (Intel Xeon).", "phonopy, phonon density of states from given force constants (8 atoms): 3 s on 4 vCPUs (Intel Xeon).", "Together these used 4.9 vCPU-hours."]}}